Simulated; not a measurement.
{"material": "I4/mmm In(001) on Pca2₁ HfO₂(100)", "family": "metals on semiconductors and insulators", "design": {"substrate": "HfO2 Pca2_1", "film": "In", "fit": 1}, "method": "One abrupt interface between two stoichiometric slabs in vacuum, at 0 K, with the film strained to the substrate. Indices are on the axes of each space group's standard setting. Each crystal was relaxed beforehand in r²SCAN+rVV10 in VASP. The learned potential PET-MAD ranked its faces and endings, and with D3 chose the arrangement, and but for magnetic metals and some other magnets set the film's thinning and inner displacements and each slab's far face, which DFT holds as they are. r²SCAN+rVV10 in our DFT code (PAW, 480 eV, dipole correction) relaxed up to 6 Å on each side of the interface, and the same atoms of each slab alone, for up to three pairs of endings. The values are those of the pair with the highest work of separation less the cost of its two cuts, which is the potential's less what the bare slabs gain in DFT. Band edges are those of the unstrained bulk crystals in HSE06, plus any spin–orbit shift from r²SCAN in VASP, lined up by the atoms' potentials in each slab's middle, and followed to the interface along any field there.", "check_against_measurements": {"summary": "The barriers were compared with published measurements on 249 pairs, whatever face was measured and with a pair's two barriers related by its measured gap, and were 0.45 eV off for electrons and 0.53 for holes (root mean square), with the largest misses on wide gaps. Their differences between two substrates under one metal beat predicting none, though for electrons only narrowly without the gaps of over 5 eV, but those between two metals on one substrate didn't: they were 0.44 eV off against 0.38, though 70% of those measured at 0.2 eV or more had the right sign. The works were compared with those of 62 pairs, mostly from liquid drops on ceramics or glass and then raised by 28% (the median by which the solid metals' calculated surface energies exceed their liquids' measured surface tensions), and were 0.76 J/m² too high on average, most of all on nitrides, SiC and diamond, and their differences were worse than predicting none (1.04 against 0.54 J/m²). The dipole is unchecked. Where two metals' barriers were calculated to differ by 0.65 eV or more, the measured difference was typically a third of that, so a ranking of metals is the calculation's, and may not hold in real contacts. The 25 electron barriers that were calculated at 0.6 eV or less, with 1.5 eV or more for holes, were 0.5 eV too low on average. About a fifth of the library was added after this comparison: most of its magnets, ordered alloys and semimetals, every crystal of over 24 atoms, and those with Pr, Nd or a noble gas. Eleven electron barriers with those metals, seven of them Cr's, were then 0.77 eV off, or 0.43 without Cr on BN, which was 2.2 eV too low. Three more were stopped unfinished.", "properties": {"electron barrier": {"bar": "missed, with an error in a change of substrate of 0.63 eV, against a bar of 0.40 and 1.31 for predicting no change", "least_change_taken_as_resolved": "0.65 eV"}, "hole barrier": {"bar": "missed, with an error in a change of substrate of 0.80 eV, against a bar of 0.40 and 1.71 for predicting no change", "least_change_taken_as_resolved": "0.8 eV"}}, "failed": {"a barrier's change between two metals on one substrate": "an error of 0.44 eV, against a bar of 0.40 and 0.38 for predicting no change", "work of separation": "an error in a change of 1.04 J/m², against a bar of 0.45 and 0.54 for predicting no change"}}, "warnings": ["Nothing tests how far the two crystals would react in time, or whether this interface could be grown. Other faces, endings or oxygen contents can give very different values."], "caution": "Some of these results are doubtful; see the notes after them.", "substrate": {"formula": "HfO2", "space_group": "Pca2_1", "face": "(100)", "cells_in_the_ending": 1, "outer_planes_before_relaxing": "O, O at 0.5 Å, Hf at 1.1 Å, Hf at 1.4 Å (the cut goes through a plane of O₂, and leaves it partly filled, with O)", "on_the_relaxed_bare_face": "each element's outermost atom lies at a depth of 0.0 Å for O and 0.9 Å for Hf", "hse06_gap_eV": 6.04, "r2scan_rvv10_gap_without_spin_orbit_coupling_eV": 4.95, "spin_orbit_coupling_included": true, "bare_ionisation_energy_eV": 8.81, "bare_electron_affinity_eV": 2.77}, "film": {"formula": "In", "space_group": "I4/mmm", "face": "(001)", "cells_in_the_ending": 1, "outer_planes_before_relaxing": "In, In at 2.4 Å", "note": "The lattice lengths are the unstrained crystal's, and the bare levels the strained film's.", "bare_work_function_eV": 3.91}, "fit": "5 cells of In(001) on 2 of HfO₂(100), with [120] along [011], in 50.5 Å² and 109 atoms; the film is strained by −3.7% and −4.1% in the plane and +8.1% along its normal", "values": {"electron_barrier_eV": 1.49, "hole_barrier_eV": 4.55, "work_of_separation_J_per_m2": 0.48, "shortest_distance_across_A": 2.41, "interface_dipole_eV": -0.35}, "standard_errors": {}, "definitions": {"electron_barrier_eV": "The substrate's conduction edge less the Fermi level.", "hole_barrier_eV": "The Fermi level less the substrate's valence edge.", "work_of_separation_J_per_m2": "The energy to part the interface into two relaxed slabs, with the film still strained.", "shortest_distance_across_A": "The shortest distance between an atom of the substrate and one of the film.", "interface_dipole_eV": "How far joining raises the film's levels against the substrate's, from where a common vacuum level puts them."}, "search": ["the learned potential PET-MAD, with D3's dispersion, relaxed 32 placings, and has a work of separation of 0.57 J/m² for this one", "HfO₂ ends, before relaxing and in one cell of its face, in O, O at 0.5 Å, Hf at 1.1 Å, Hf at 1.4 Å (the cut goes through a plane of O₂, and leaves it partly filled, with O)"], "other_endings": [], "bonding": "shortest distance across 2.41 Å (In–O, the film's atom first); contacts within 1.17 times their covalent radii and 0.7 Å of both atoms' shortest: In–O 2.0 per nm² at 2.41 Å, In–Hf 4.0 per nm² at 3.28–3.31 Å", "structure": {"cell_A": [[5.015, 5.037, 0.0], [-5.015, 5.037, 0.0], [0.0, 0.0, 44.8]], "symbols": "O O Hf Hf O O O O Hf Hf O O O O Hf Hf O O O O Hf Hf O O O O Hf Hf O O O O Hf Hf O O O O Hf Hf O O O O Hf Hf O O O O Hf Hf O O O O Hf Hf O O O O Hf Hf O O O O Hf Hf O O O O Hf Hf O O O O Hf Hf O O In In In In In In In In In In In In In In In In In In In In In In In In In", "substrate_atoms": 84, "positions_from_the_learned_potential_A": [[0.01, 8.85, 7.26], [-2.55, 6.16, 7.45], [1.2, 2.53, 8.19], [-1.22, 4.99, 8.38], [2.72, 3.43, 9.06], [0.08, 1.29, 9.31], [0.11, 3.79, 9.85], [-2.28, 5.88, 10.19], [-1.2, 7.55, 10.78], [-3.84, 5.01, 11.11], [2.18, 3.27, 11.68], [-0.18, 6.3, 12.1], [-0.19, 8.81, 12.41], [-2.87, 5.73, 12.9], [1.17, 2.52, 13.41], [-1.17, 5.04, 13.76], [2.87, 3.21, 14.27], [0.2, 1.26, 14.81], [0.2, 3.78, 14.97], [-2.15, 5.73, 15.51], [-1.17, 7.56, 16.03], [-3.85, 5.04, 16.37], [2.15, 3.21, 16.88], [-0.2, 6.3, 17.42], [-0.2, 8.82, 17.58], [-2.87, 5.73, 18.12], [1.17, 2.52, 18.64], [-1.17, 5.04, 18.98], [2.87, 3.21, 19.5], [0.19, 1.26, 20.03], [0.18, 3.79, 20.31], [-2.19, 5.79, 20.75], [-1.21, 7.54, 21.25], [-3.85, 5.07, 21.6], [2.25, 3.36, 22.22], [-0.11, 6.4, 22.6], [-0.07, 8.94, 23.16], [-2.74, 5.94, 23.41], [1.22, 2.53, 23.93], [-1.16, 5.14, 24.26], [2.51, 3.69, 24.97], [-0.1, 1.54, 25.16], [0.01, 3.82, 7.26], [2.46, 6.16, 7.45], [1.2, 7.57, 8.19], [3.79, 4.99, 8.38], [-2.29, 3.43, 9.06], [0.08, 6.32, 9.31], [0.11, 8.83, 9.85], [2.74, 5.88, 10.19], [-1.2, 2.52, 10.78], [1.18, 5.01, 11.11], [-2.84, 3.27, 11.68], [-0.18, 1.26, 12.1], [-0.19, 3.77, 12.41], [2.15, 5.73, 12.9], [1.17, 7.56, 13.41], [3.85, 5.04, 13.76], [-2.15, 3.21, 14.27], [0.2, 6.3, 14.81], [0.2, 8.82, 14.97], [2.87, 5.73, 15.51], [-1.17, 2.52, 16.03], [1.17, 5.04, 16.37], [-2.87, 3.21, 16.88], [-0.2, 1.26, 17.42], [-0.2, 3.78, 17.58], [2.15, 5.73, 18.12], [1.17, 7.56, 18.64], [3.85, 5.04, 18.98], [-2.15, 3.21, 19.5], [0.18, 6.3, 20.03], [0.18, 8.82, 20.32], [2.83, 5.79, 20.74], [-1.2, 2.5, 21.25], [1.16, 5.08, 21.6], [-2.77, 3.36, 22.19], [-0.1, 1.34, 22.59], [-0.1, 3.9, 23.09], [2.3, 5.94, 23.35], [1.28, 7.58, 23.94], [3.83, 5.14, 24.26], [-2.35, 3.6, 24.93], [0.1, 6.43, 25.18], [-2.09, 5.59, 37.54], [-3.09, 3.58, 35.04], [-2.09, 5.6, 32.53], [-3.07, 3.54, 30.06], [-2.21, 5.7, 27.66], [-0.08, 9.62, 37.54], [-1.09, 7.61, 35.04], [-0.09, 9.63, 32.53], [-1.12, 7.59, 30.07], [0.02, 9.44, 27.64], [-1.09, 2.57, 37.54], [2.93, 5.59, 35.04], [-1.09, 2.58, 32.53], [2.93, 5.59, 30.0], [-1.13, 2.64, 27.12], [0.92, 6.6, 37.54], [-0.08, 4.58, 35.04], [0.92, 6.61, 32.53], [-0.1, 4.6, 29.99], [0.88, 6.47, 27.43], [1.92, 3.58, 37.54], [0.92, 1.56, 35.04], [1.92, 3.58, 32.53], [0.82, 1.62, 29.96], [2.04, 3.66, 27.34]], "relaxed_positions_A": [[0.01, 8.85, 7.26], [-2.55, 6.16, 7.45], [1.2, 2.53, 8.19], [-1.22, 4.99, 8.38], [2.72, 3.43, 9.06], [0.08, 1.29, 9.31], [0.11, 3.79, 9.85], [-2.28, 5.88, 10.19], [-1.2, 7.55, 10.78], [-3.84, 5.01, 11.11], [2.18, 3.27, 11.68], [-0.18, 6.3, 12.1], [-0.19, 8.81, 12.41], [-2.87, 5.73, 12.9], [1.17, 2.52, 13.41], [-1.17, 5.04, 13.76], [2.87, 3.21, 14.27], [0.2, 1.26, 14.81], [0.2, 3.78, 14.97], [-2.15, 5.73, 15.51], [-1.17, 7.56, 16.03], [-3.85, 5.04, 16.37], [2.15, 3.21, 16.88], [-0.2, 6.3, 17.42], [-0.2, 8.82, 17.58], [-2.87, 5.73, 18.12], [1.17, 2.52, 18.64], [-1.17, 5.04, 18.98], [2.87, 3.21, 19.5], [0.2, 1.25, 19.98], [0.18, 3.79, 20.28], [-2.16, 5.78, 20.73], [-1.18, 7.54, 21.27], [-3.82, 5.04, 21.6], [2.24, 3.32, 22.17], [-0.11, 6.36, 22.57], [-0.1, 8.9, 23.11], [-2.73, 5.9, 23.39], [1.2, 2.5, 23.92], [-1.2, 5.07, 24.29], [2.43, 3.7, 24.93], [-0.15, 1.58, 25.09], [0.01, 3.82, 7.26], [2.46, 6.16, 7.45], [1.2, 7.57, 8.19], [3.79, 4.99, 8.38], [-2.29, 3.43, 9.06], [0.08, 6.32, 9.31], [0.11, 8.83, 9.85], [2.74, 5.88, 10.19], [-1.2, 2.52, 10.78], [1.18, 5.01, 11.11], [-2.84, 3.27, 11.68], [-0.18, 1.26, 12.1], [-0.19, 3.77, 12.41], [2.15, 5.73, 12.9], [1.17, 7.56, 13.41], [3.85, 5.04, 13.76], [-2.15, 3.21, 14.27], [0.2, 6.3, 14.81], [0.2, 8.82, 14.97], [2.87, 5.73, 15.51], [-1.17, 2.52, 16.03], [1.17, 5.04, 16.37], [-2.87, 3.21, 16.88], [-0.2, 1.26, 17.42], [-0.2, 3.78, 17.58], [2.15, 5.73, 18.12], [1.17, 7.56, 18.64], [3.85, 5.04, 18.98], [-2.15, 3.21, 19.5], [0.2, 6.29, 19.99], [0.18, 8.82, 20.29], [2.85, 5.77, 20.71], [-1.18, 2.5, 21.28], [1.19, 5.06, 21.62], [-2.8, 3.31, 22.15], [-0.08, 1.3, 22.53], [-0.12, 3.86, 23.04], [2.32, 5.92, 23.31], [1.25, 7.53, 23.95], [3.84, 5.08, 24.29], [-2.31, 3.48, 24.86], [0.18, 6.29, 25.14], [-2.04, 5.63, 37.6], [-3.04, 3.62, 35.11], [-2.04, 5.64, 32.6], [-3.2, 3.54, 29.83], [-2.21, 5.57, 27.41], [-0.03, 9.66, 37.6], [-1.04, 7.65, 35.11], [-0.04, 9.67, 32.6], [-1.16, 7.59, 29.85], [-0.04, 9.34, 27.27], [-1.04, 2.61, 37.6], [2.97, 5.63, 35.11], [-1.04, 2.62, 32.6], [2.91, 5.59, 30.01], [-1.12, 2.5, 27.2], [0.97, 6.64, 37.6], [-0.03, 4.62, 35.11], [0.97, 6.65, 32.6], [-0.18, 4.5, 30.07], [0.87, 6.39, 27.45], [1.97, 3.62, 37.6], [0.97, 1.6, 35.11], [1.97, 3.62, 32.6], [0.88, 1.48, 29.77], [1.95, 3.55, 27.34]], "largest_force_eV_per_A": 0.049}, "notes_on_the_results": {"known_limit": "Against measurements of liquid metals on crystals with a gap, this method's works of separation did worse than predicting no change. They are those of ideal, clean faces, and can be many times the measured ones, above all on diamond, SiC and nitrides. ", "warnings": ["HfO₂'s bare levels, and so the dipole, are those of its partly filled plane, and may be far from a real surface's. So may the line-up, where the crystals hardly bond.", "The calculated cell of In differs in shape from its measured one by over 5%, so the fit and the strains may not be the real crystal's."]}, "run_times": ["structure search with the learned potential PET-MAD and D3 (109 atoms): 240 s on 16 vCPUs (AMD EPYC).", "r²SCAN+rVV10 potentials and edges of a bulk crystal in our DFT code (12 atoms): 10 s on 16 vCPUs (Intel Xeon).", "HSE06 band edges of a bulk crystal in our DFT code (12 atoms): 11 s on 16 vCPUs (AMD EPYC).", "r²SCAN+rVV10 relaxation of a slab in our DFT code, 3 runs (25 to 109 atoms): 22 to 465 s each on 16 vCPUs (AMD EPYC, Intel Xeon).", "r²SCAN+rVV10 single point of a slab in our DFT code, 3 runs (25 to 109 atoms): 41 to 543 s each on 16 vCPUs (AMD EPYC, Intel Xeon)."]}